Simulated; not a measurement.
{"formula": "Ac4TiO4Se4", "space_group": "C2/m", "property": "relaxed structure and formation energy", "method": {"name": "r²SCAN", "program": "dft", "known_error": "On compounds other than oxides and halides in our tests, it missed measured formation enthalpies by 0.06 eV per atom and volumes by 1.6% on average."}, "notes": ["A learned potential took the relaxation's first steps, and DFT finished it. No distortion of lower symmetry was looked for, except any that an order of spins or orbitals brings, so the crystal may be unstable against one.", "The values with spin–orbit coupling rest on a further run, with no atom moved. All the others leave it out.", "The hull is built from a list of measured and predicted phases of these elements, in the same method. Most of those were relaxed by a learned potential and then loosely by DFT, which in a few left the potential's cell as it was.", "In our tests the cohesive energies of 22 transition metals missed by 0.4 eV per atom on average, and a compound carries its elements' errors in proportion.", "A label such as Ac1 counts that element's sites, in the structure's order.", "Our list of phases has no other structure of this formula, so none was compared.", "Actinium has no stable isotope, so this crystal is radioactive."], "values": {"formation_energy_eV_per_atom": -2.968, "energy_above_hull_meV_per_atom": 41, "cohesive_energy_eV_per_atom": 6.06, "band_gap_eV": 0.89, "gap_is_direct": false, "least_direct_gap_eV": 0.91, "density_g_per_cm3": 7.06, "volume_Å3_per_atom": 24.19, "magnetic_order": "none", "formation_energy_with_spin_orbit_eV_per_atom": -2.964, "band_gap_with_spin_orbit_eV": 0.8, "least_direct_gap_with_spin_orbit_eV": 0.8, "dimensions_of_bonding": 3, "is_polar": false, "nearest_neighbours_Å": {"Ti–O": 1.88, "Ac–O": 2.44, "Ti–Se": 2.71, "Ac–Se": 3.19}, "neighbours": {"Ac1": "4 O (2 at 2.47, 1 at 2.49 and 1 at 2.69 Å) and 4 Se (2 at 3.24 and 2 at 3.43 Å)", "Ac2": "3 O (1 at 2.44 and 2 at 2.50 Å), 5 Se (1 at 3.19, 2 at 3.31 and 2 at 3.40 Å), 2 Ti at 3.77 Å and 6 Ac (1 at 4.02, 4 at 4.04 and 1 at 4.14 Å) [AcO₃Se₅ square antiprism; 1 more Se at 4.07 Å]", "Ti": "2 O at 1.88 Å (180° apart) and 4 Se at 2.71 Å [TiO₂Se₄ octahedron, angles 83 to 97°]", "O1": "1 Ti at 1.88 Å and 3 Ac (2 at 2.50 and 1 at 2.69 Å)", "O2": "4 Ac (1 at 2.44, 2 at 2.47 and 1 at 2.49 Å)", "Se1": "6 Ac (2 at 3.24, 2 at 3.31 and 2 at 3.40 Å)", "Se2": "2 Ti at 2.71 Å (97° apart) and 3 Ac (1 at 3.19 and 2 at 3.43 Å)"}, "shortest_distances_of_other_pairs_Å": {"Ac–Ti": 3.71, "Ac–Ac": 3.95}, "lowest_mixture_of_other_formulas": [{"formula": "Ac2Ti2O7", "space_group": "Cmc2_1", "share_of_atoms": 0.423, "formation_energy_eV_per_atom": -3.639, "structure_is_by_analogy": true}, {"formula": "Ac2Se3", "space_group": "Pnma", "share_of_atoms": 0.385, "formation_energy_eV_per_atom": -2.378, "structure_is_by_analogy": true}, {"formula": "Ac2OSe2", "space_group": "P2_1/c", "share_of_atoms": 0.192, "formation_energy_eV_per_atom": -2.883, "structure_is_by_analogy": true}], "energy_above_that_mixture_meV_per_atom": 41}, "structure": {"cell": {"a": 17.13, "b": 4.043, "c": 10.285, "beta": 118.02}, "sites": [["Ac", "4i", 0.2251, 0, 0.3195], ["Ac", "4i", 0.4771, 0, 0.6744], ["Ti", "2a", 0, 0, 0], ["O", "4i", 0.0483, 0, 0.2067], ["O", "4i", 0.3179, 0, 0.5916], ["Se", "4i", 0.1147, 0, 0.6269], ["Se", "4i", 0.3898, 0, 0.9807]], "relaxed_in": "r²SCAN", "before_relaxation": {"source": "a guess, made by putting other elements into another crystal's structure, and relaxing or resizing it with learned potentials", "space_group": "C2/m", "cell": {"a": 17.042, "b": 4.036, "c": 10.308, "beta": 118.31}, "sites": [["Ac", "4i", 0.2231, 0, 0.3193], ["Ac", "4i", 0.4796, 0, 0.6802], ["Ti", "2a", 0, 0, 0], ["O", "4i", 0.0474, 0, 0.2084], ["O", "4i", 0.3187, 0, 0.5918], ["Se", "4i", 0.114, 0, 0.6226], ["Se", "4i", 0.3866, 0, 0.9756]]}}, "notes_on_the_results": {"notes": ["Through its 4 O and 4 Se, Ac1 shares faces with 3 Ac and 1 Ti, edges with 5 Ac, and corners with 6 Ac and 2 Ti. Through its 3 O and 5 Se, Ac2 shares faces with 4 Ac, edges with 5 Ac and 2 Ti, and corners with 6 Ac. Through its 2 O and 4 Se, Ti shares faces with 2 Ac, edges with 4 Ac and 2 Ti, and corners with 4 Ac.", "The formation energy is relative to fcc Ac, ω-Ti (lower in r²SCAN than its usual form), O₂ molecules and trigonal Se.", "The relaxed crystal is itself among the listed phases, one built by analogy with a form of Gd₄TiO₄Se₄.", "No moments survive from a start with parallel spins.", "The band gap is indirect, from the zone-boundary point k = (1, 0, 0) to Γ. The least direct gap lies at the zone-boundary point k = (1, 0, 0). Here k is in the reciprocal axes of the conventional cell.", "At its size, the gap in r²SCAN is typically 20 to 40% too narrow, by our tests, and can be under half the real one."]}, "run_times": {"relaxation_and_ground_state": ["The learned potential PET-MAD, first guess at the structure, which DFT may not use (13 atoms): 9 s on 4 vCPUs (Intel Xeon).", "r²SCAN single point, 3 runs (13 atoms): from 38 s (48 k-points) to 91 s (36 k-points, spin-polarised) on 4 vCPUs (Intel Xeon), summing to 3.3 min.", "r²SCAN single point (13 atoms, 160 k-points): 31 s on 16 vCPUs (Intel Xeon).", "r²SCAN relaxation (13 atoms, 60 k-points, 8 steps): 99 s on 16 vCPUs (Intel Xeon).", "r²SCAN single point with band energies, 2 runs (13 atoms, 81 k-points): 16 s (bands at 25 k-points) and 36 s (bands at 147 k-points) on 16 vCPUs (Intel Xeon).", "r²SCAN+SOC single point with band energies (13 atoms, 48 k-points, bands at 12 k-points): 60 s on 16 vCPUs (AMD EPYC).", "Together these used 78 vCPU-minutes."]}}